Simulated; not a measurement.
{"formula": "La4CoO8", "space_group": "C2/c", "property": "refractive index and optical absorption", "method": {"name": "r²SCAN+U by independent particles, moved to HSE06's gap, without excitons, local fields, phonons or spin–orbit coupling", "program": "dft", "known_error": "We have no test on magnets, and in our tests on 54 other crystals with direct gaps over 1.2 eV, it missed the refractive index measured below the gap by 3% on average."}, "notes": ["In a magnet one shift for all transitions is crude, and those within an ion's own shell, which colour many such crystals, are missing. r²SCAN+U misplaces the f levels of La, so the transitions from or to them are unreliable.", "The onsets share the error of HSE06's gap. In our tests on 44 magnetic insulators of 3d metals, HSE06 missed the measured gap, mostly an edge of absorption, by 0.7 eV on average, and was usually too wide.", "The remaining notes are on the crystal's structure and ground state.", "In our tests on oxides, the gap in r²SCAN with a U missed measured ones by 0.5 eV on average, and was about as often too wide as too narrow.", "r²SCAN+U can choose the wrong magnetic order, or give one to a crystal that really has none."], "caution": "The crystal's structure or ground state is in some doubt; see the notes after the results.", "structure": {"cell": {"a": 7.537, "b": 7.539, "c": 13.313, "beta": 106.32}, "sites": [["La", "8f", 0.1869, 0.1243, 0.1159], ["La", "8f", 0.1939, 0.3868, 0.617], ["Co", "4e", 0, 0.3729, 0.25], ["O", "4e", 0, 0.1311, 0.25], ["O", "4e", 0, 0.6143, 0.25], ["O", "8f", 0.0727, 0.3713, 0.4094], ["O", "8f", 0.1209, 0.102, 0.9386], ["O", "8f", 0.2437, 0.3719, 0.2541]], "relaxed_in": "r²SCAN+U (U = 2.3 eV on Co)", "starting_structure": "a calculated one from the Alexandria database"}, "values": {"refractive_index_at_long_wavelengths": 2.24, "electronic_permittivity": 5.01, "refractive_index_at_589_nm": 2.35, "refractive_index_at_589_nm_by_polarisation": {"at 7° from a": 2.32, "along b": 2.32, "nearly perpendicular to the ab plane": 2.4}, "birefringence_at_long_wavelengths": 0.066, "birefringence_at_589_nm": 0.084, "abbe_number": null, "onset_of_direct_absorption_at_1_per_μm_eV": 2.91, "onset_above_band_gap_eV": 0.25, "onset_of_direct_absorption_at_10_per_μm_eV": 3.16, "direct_absorption_at_589_nm_per_μm": 0, "efficiency_of_an_ideal_solar_cell_0.5_μm_thick_by_direct_absorption_percent": 6.3}, "ground_state": {"method": "r²SCAN+U", "program": "dft", "energy_above_hull_meV_per_atom": 63, "magnetic_order": "ferromagnetic", "kind_of_order_is_decided_in_this_method": false}, "notes_on_the_results": {"notes": ["Every transition is moved up by 1.19 eV, which makes the least direct gap 2.72 eV, as in HSE06. The band gap in HSE06 is 2.66 eV, and without phonons nothing is absorbed between the two.", "The transition across r²SCAN+U's least direct gap, at Γ, is weak: its Kane energy 2|p|²/m is 0.03 eV, as a mean over polarisations. The first transition at that point whose mean Kane energy is 1 eV or more lies 0.98 eV higher.", "Some polarisation reaches 1 per μm at 2.73 eV, and at 2.99 eV all of them do, a spread of 0.26 eV. The first polarisation lies at 40° from c and the last at 8° from a, 74° apart.", "Up to 10 eV, the mean ε₂, smoothed by 0.1 eV, has peaks of 2.2 at 3.3 eV, 3.3 at 4.8 eV and 5.6 at 7.6 eV.", "The mean index rises by 0.1117 from 656 to 486 nm, for an Abbe number of 12.1, which doesn't count, since the crystal absorbs at or near those wavelengths.", "Sunlight (AM1.5G) offers 4.4 mA/cm² above the band gap of 2.66 eV, of which a film 500 nm thick on a mirror, with no reflection at its front, absorbs 2.9 by direct transitions. With only the radiative loss of a perfect absorber with that gap, a film's efficiency would be 6.3%.", "The remaining notes are on the crystal's structure and ground state.", "The crystal's relaxation began in space group I4_1/amd with 26 atoms in the primitive cell, and didn't keep that symmetry.", "The magnetic order is undecided, since the lowest states are too close to rank with confidence.", "The gap depends on the order: in r²SCAN+U and on the same k-points, another state, with opposed spins and no net moment, has a gap that is 0.14 eV wider."]}, "run_times": {"this_property": ["HSE06 single point with band energies (26 atoms, 30 k-points, bands at 6 k-points, spin-polarised): 2.1 min on 16 vCPUs (AMD EPYC).", "r²SCAN+U single point with independent-particle optics (26 atoms, 120 k-points, 60-point k-mesh for the optics, 294 bands, k·p interpolation between the k-points, spin-polarised): 2.5 min on 16 vCPUs (AMD EPYC).", "r²SCAN+U single point with independent-particle optics (26 atoms, 120 k-points, 1 k-point for the optics, 143 empty bands, spin-polarised): 91 s on 16 vCPUs (AMD EPYC).", "Together these used 98 vCPU-minutes."]}}